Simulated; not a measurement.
{"material": "amorphous Si₈₀La₂₀ oxynitride with 21% N", "family": "silicate glasses and oxynitrides", "design": {"base": "Si", "second": "La", "second_percent": 20, "third": null, "third_percent": 0, "fourth": null, "fourth_percent": 0, "nitrogen": 21}, "nominal_atomic_percent": {"La": 7.35, "N": 13.28, "O": 49.95, "Si": 29.42}, "method": "One cell of this glass, which learned potentials quenched from the melt and DFT then relaxed. One cell's values scatter about the glass's. Springs kept the hot anions from pairing. So fast a quench leaves more disorder than a real glass has, and the composition may really crystallise or unmix. VASP then calculated the cells in r²SCAN+rVV10 at one k-point, without spin. A cell counts as relaxed if no force is over 0.15 eV/Å. A learned potential proposes how the ions follow a strain or a field, and directions in which it slides are pinned. That can leave one cell's modulus a fifth too high. The moduli are Voigt's averages, an upper bound. Neighbours are counted within 1.32 times the cation's usual distance to its three nearest anions, and their means are over the cations. The mean bond length averages each kind of bond's median. The formation energy is from the elements' crystals and molecules, whose runs had their own cutoff and k-meshes, with no correction. The electrons' responses are plain r²SCAN's. The spectrum is of independent electrons on a finer mesh, with the empty bands raised by HSE06's shift. Tauc's line is fitted where α is 30,000 to 200,000 per cm, and no gap is given where it ends well below the cells' lowest transitions. The index is at 633 nm, from ε∞ in a finite field, with that spectrum's dispersion.", "check_against_measurements": {"summary": "Against measurements on dense films and bulk glasses of oxides and oxynitrides, this method's mean error, and its root-mean-square error in a change, were: density 1% low and 5% (45 cases); Young's modulus 18% low and 21% (29 cases); index 1% high and 3% (34 cases); dielectric constant κ 3% low and 37% (76 cases); Tauc gap 13% low and 23% (31 cases, and 1 with no value). Over amorphous materials of all sorts, they were 1% high and 2% for 50 bond lengths, and 1% high and 13% for 53 coordination numbers. No formation energy or thermal conductivity was compared.", "properties": {"density": {"bar": "met", "least_change_taken_as_resolved": "12%"}, "Young's modulus": {"bar": "missed, with an error in a change of 21% (23% among films), against a bar of 11% and 64% for predicting no change", "least_change_taken_as_resolved": "26%"}, "refractive index": {"bar": "missed, with an error in a change of 4.1% among films, against a bar of 3.5% and 19% for predicting no change", "least_change_taken_as_resolved": "7%"}, "dielectric constant κ": {"bar": "missed, with an error in a change of 37% (45% among films), against a bar of 15% and 90% for predicting no change", "least_change_taken_as_resolved": "57%"}, "Tauc gap": {"bar": "missed, with an error in a change of 23%, against a bar of 9% and 39% for predicting no change", "least_change_taken_as_resolved": "26%"}, "mean bond length": {"bar": "missed, with an error in a change of 2.7% among films, against a bar of 2% and 22% for predicting no change", "least_change_taken_as_resolved": "4%"}, "mean coordination number": {"bar": "missed, with an error in a change of 13% (15% among films), against a bar of 10% and 69% for predicting no change", "least_change_taken_as_resolved": "17%"}}}, "atoms_in_the_cell": {"La": 7, "N": 13, "O": 49, "Si": 29}, "density_g_per_cm3": 3.367, "youngs_modulus_gpa": 92.006, "mean_coordination": 4.583, "mean_bond_length_angstrom": 1.919, "formation_energy_ev_per_atom": -2.67, "static_dielectric_constant": 9.059, "refractive_index": 1.721, "tauc_gap_ev": 5.406, "bulk_modulus_gpa": 66.147, "shear_modulus_gpa": 36.275, "electronic_dielectric_constant": 2.907, "hse06_gap_between_levels_at_gamma_ev": 4.465, "failures": [], "structure_from_the_learned_potential": {"cubic_cell_side_angstrom": 11.086, "positions_angstrom": {"La": [[10.288, 3.258, 6.712], [10.542, 1.871, 3.19], [3.213, 8.812, 9.081], [4.182, 11.006, 0.829], [8.32, 5.759, 2.693], [2.838, 2.432, 4.616], [10.697, 1.59, 9.928]], "N": [[10.328, 5.674, 0.949], [3.08, 1.808, 6.891], [1.148, 4.035, 2.293], [5.45, 8.19, 7.705], [6.812, 4.679, 4.415], [10.57, 5.683, 6.408], [1.92, 6.401, 5.19], [1.643, 6.945, 1.608], [5.821, 6.389, 2.624], [4.797, 6.451, 5.403], [8.246, 10.131, 0.46], [4.718, 1.75, 10.252], [7.8, 9.2, 8.991]], "O": [[6.826, 3.46, 9.846], [3.154, 4.444, 6.556], [6.37, 0.687, 1.626], [0.811, 9.413, 2.735], [5.094, 3.407, 7.997], [6.502, 1.292, 8.294], [0.857, 3.823, 5.024], [8.334, 1.754, 0.057], [5.557, 9.888, 10.479], [4.25, 7.285, 0.548], [3.233, 8.226, 6.59], [0.681, 3.752, 10.709], [8.426, 0.884, 2.66], [7.732, 2.925, 6.418], [4.948, 0.261, 3.524], [9.762, 7.71, 8.312], [9.463, 9.935, 4.746], [7.055, 10.222, 3.914], [2.563, 2.338, 0.58], [2.34, 7.004, 9.988], [7.709, 8.741, 6.207], [5.237, 9.054, 5.094], [1.139, 9.144, 5.273], [3.168, 9.561, 3.689], [8.003, 0.322, 6.38], [10.892, 5.588, 9.108], [2.78, 3.428, 9.077], [5.196, 9.06, 2.253], [10.016, 10.156, 7.316], [6.789, 7.872, 0.451], [10.533, 0.312, 0.914], [2.226, 0.954, 9.582], [10.264, 10.079, 9.779], [2.288, 9.445, 0.507], [6.677, 1.96, 4.229], [1.04, 7.581, 7.511], [3.958, 4.618, 4.086], [2.145, 10.356, 7.715], [1.554, 0.548, 3.968], [9.33, 3.883, 10.193], [9.074, 1.824, 8.275], [10.882, 5.933, 3.602], [9.088, 3.331, 4.263], [10.731, 8.646, 0.725], [2.982, 4.914, 0.431], [10.346, 1.16, 5.468], [8.199, 7.806, 3.73], [7.69, 4.025, 1.279], [0.591, 1.621, 7.826]], "Si": [[3.148, 2.211, 10.11], [10.836, 6.584, 7.803], [9.545, 10.96, 5.989], [3.533, 3.274, 7.622], [7.77, 1.579, 7.369], [2.027, 0.841, 7.854], [4.784, 7.937, 6.175], [7.039, 9.242, 10.635], [1.64, 9.998, 3.97], [7.523, 3.265, 4.777], [5.758, 2.46, 9.162], [9.97, 9.995, 0.333], [2.806, 6.537, 0.364], [1.173, 8.604, 1.367], [0.467, 5.459, 5.046], [7.942, 0.592, 1.119], [0.494, 5.656, 2.101], [5.482, 5.567, 4.022], [10.559, 4.93, 10.581], [8.073, 9.097, 4.583], [9.516, 9.275, 8.567], [3.381, 5.541, 5.36], [6.686, 0.627, 3.322], [5.528, 7.557, 1.524], [1.859, 3.808, 0.825], [1.745, 7.878, 6.07], [6.957, 8.743, 7.612], [7.959, 3.388, 10.975], [4.776, 9.715, 3.713]]}}, "structure_relaxed_by_dft": {"cubic_cell_side_angstrom": 11.073, "positions_angstrom": {"La": [[10.264, 3.264, 6.714], [10.54, 1.899, 3.192], [3.23, 8.765, 9.081], [4.172, 10.995, 0.839], [8.309, 5.75, 2.693], [2.874, 2.424, 4.631], [10.697, 1.579, 9.918]], "N": [[10.319, 5.671, 0.937], [3.076, 1.834, 6.9], [1.125, 4.033, 2.307], [5.45, 8.164, 7.694], [6.788, 4.686, 4.43], [10.529, 5.691, 6.386], [1.896, 6.409, 5.181], [1.657, 6.937, 1.614], [5.803, 6.351, 2.591], [4.774, 6.463, 5.365], [8.239, 10.102, 0.462], [4.71, 1.763, 10.259], [7.792, 9.193, 8.975]], "O": [[6.833, 3.458, 9.841], [3.151, 4.468, 6.564], [6.379, 0.69, 1.606], [0.805, 9.4, 2.73], [5.093, 3.428, 7.999], [6.475, 1.288, 8.285], [0.843, 3.827, 5.02], [8.347, 1.734, 0.046], [5.543, 9.864, 10.472], [4.246, 7.285, 0.524], [3.225, 8.196, 6.598], [0.694, 3.74, 10.715], [8.417, 0.88, 2.673], [7.716, 2.915, 6.415], [4.934, 0.283, 3.484], [9.739, 7.688, 8.327], [9.446, 9.93, 4.723], [7.012, 10.218, 3.914], [2.554, 2.32, 0.605], [2.324, 6.958, 9.977], [7.697, 8.717, 6.18], [5.2, 9.081, 5.107], [1.157, 9.169, 5.276], [3.173, 9.565, 3.638], [7.992, 0.309, 6.38], [10.889, 5.548, 9.072], [2.781, 3.452, 9.088], [5.214, 9.036, 2.247], [10.018, 10.121, 7.291], [6.787, 7.839, 0.432], [10.504, 0.314, 0.93], [2.218, 0.97, 9.574], [10.257, 10.068, 9.768], [2.302, 9.437, 0.501], [6.653, 1.969, 4.229], [1.021, 7.576, 7.504], [3.931, 4.614, 4.078], [2.178, 10.341, 7.723], [1.556, 0.56, 3.954], [9.344, 3.859, 10.178], [9.062, 1.813, 8.269], [10.849, 5.936, 3.59], [9.068, 3.344, 4.259], [10.737, 8.624, 0.709], [3.001, 4.889, 0.472], [10.326, 1.169, 5.458], [8.158, 7.816, 3.685], [7.729, 3.978, 1.298], [0.585, 1.605, 7.811]], "Si": [[3.142, 2.222, 10.114], [10.81, 6.573, 7.79], [9.537, 10.945, 5.978], [3.529, 3.3, 7.631], [7.754, 1.567, 7.37], [2.033, 0.84, 7.847], [4.773, 7.934, 6.166], [7.03, 9.222, 10.618], [1.648, 9.995, 3.952], [7.503, 3.27, 4.782], [5.749, 2.467, 9.163], [9.962, 9.972, 0.337], [2.81, 6.511, 0.371], [1.186, 8.59, 1.363], [0.447, 5.462, 5.035], [7.959, 0.576, 1.119], [0.488, 5.656, 2.095], [5.46, 5.56, 4.003], [10.563, 4.919, 10.561], [8.055, 9.095, 4.563], [9.506, 9.264, 8.556], [3.358, 5.553, 5.354], [6.682, 0.646, 3.306], [5.526, 7.54, 1.505], [1.863, 3.791, 0.855], [1.732, 7.885, 6.07], [6.957, 8.716, 7.595], [7.975, 3.363, 10.959], [4.79, 9.713, 3.697]]}}, "run_times": ["melt and quench on the learned potential PET-MAD-S 1.6 (with VASP's single points, to correct its pressure), 6 runs (98 to 103 atoms): 4,697 to 6,264 s each on 4 vCPUs (AMD EPYC).", "r²SCAN+rVV10 relaxation in VASP, 6 runs (98 to 103 atoms): 510 to 1,306 s each on 16 vCPUs (AMD EPYC, Intel Xeon).", "r²SCAN response to a field in VASP, 4 runs (98 to 103 atoms): 1,333 to 2,657 s each on 16 vCPUs (AMD EPYC, Intel Xeon).", "r²SCAN+rVV10 force constants in VASP, 4 runs (98 to 103 atoms): 498 to 912 s each on 16 vCPUs (AMD EPYC, Intel Xeon).", "r²SCAN+rVV10 elastic constants in VASP, 6 runs (98 to 103 atoms): 1,096 to 2,162 s each on 16 vCPUs (AMD EPYC, Intel Xeon).", "HSE06 levels in VASP, 4 runs (98 to 103 atoms): 165 to 365 s each on 16 vCPUs (AMD EPYC, Intel Xeon).", "r²SCAN optical spectrum in VASP, 4 runs (98 to 103 atoms): 780 to 867 s each on 16 vCPUs (AMD EPYC, Intel Xeon).", "r²SCAN response to a field in VASP (again, by damped steps, as the Born charges had missed their sum rule), 2 runs (98 atoms): 2,327 to 2,802 s each on 16 vCPUs (AMD EPYC, Intel Xeon)."]}